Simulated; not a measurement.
{"formula": "Ag3In", "space_group": "Pm-3m", "property": "phonon-limited electrical resistivity", "method": {"name": "Harmonic phonons and their coupling to the electrons by linear response in r²SCAN, without spin–orbit coupling, and then the Boltzmann equation, whose result our own script scales to the converged plasma energy", "program": "dft", "known_error": "In our tests it gave 0.35 to 1.6 times the measured resistivities of 37 compounds, and typically 0.85 times."}, "notes": ["The mesh of phonons stands for a supercell 13 Å wide. The electrons' smearing of 0.4 eV, with which the phonons were calculated, can hide a weak charge-density wave. For the sums over the Fermi surface, the phonons and their coupling were interpolated onto a much denser mesh.", "The wire is a square one along an edge of the cubic cell, whose walls scatter every electron diffusely. Wires in other directions may differ: in our two tests on cubic metals, they gave up to 7% more in NiAl, and about twice as much in ReO₃.", "In our tests on 20 superconductors, λ in r²SCAN was typically 1.5 times the value inferred from experiment.", "The remaining notes are on the crystal's structure and ground state.", "A real form can lie above another if it is made at high pressure or temperature. DFT can also misrank two forms, as r²SCAN puts rutile above anatase, and hcp Co above bcc."], "caution": "Some of these results are doubtful; see the notes after them.", "values": {"resistivity_300K_microohm_cm": 5.7, "resistivity_rise_300K_percent_per_K": 0.34, "resistivity_77K_microohm_cm": 1.2, "resistivity_of_8nm_wire_along_best_of_three_axes_300K_microohm_cm": 16, "current_weighted_mean_free_path_300K_nm": 17, "drude_lifetime_300K_fs": 12, "electronic_thermal_conductivity_by_wiedemann_franz_300K_W_per_m_K": 130, "plasma_energy_eV": 8.6, "root_mean_square_fermi_speed_1e6_m_per_s": 1.34, "states_of_both_spins_at_fermi_level_per_eV_per_atom": 0.29, "electron_phonon_coupling_lambda": 0.36, "transport_electron_phonon_coupling": 0.36, "phonon_energy_below_which_half_of_the_transport_coupling_lies_meV": 8.8, "phonon_energy_below_which_half_of_the_resistivity_at_77K_lies_meV": 8.6}, "structure": {"cell": {"a": 4.186}, "sites": [["Ag", "3c", 0, 0.5, 0.5], ["In", "1a", 0, 0, 0]], "relaxed_in": "r²SCAN", "starting_structure": "a measured one from the Crystallography Open Database"}, "ground_state": {"method": "r²SCAN", "program": "dft", "energy_above_hull_meV_per_atom": 13, "magnetic_order": "none"}, "notes_on_the_results": {"notes": ["In μΩ cm, the resistivity is 1207 times the transport coupling, λ_tr, over the square of the plasma energy in eV, times 0.99 for how fully 300 K excites the phonons, and times 0.98 for the rest: the current favours the states that scatter least, and the bands change within kT of the Fermi level. The rise with temperature and the value at 77 K are by Ziman's formula, which at 77 K lay 10 to 80% above the full Boltzmann equation in our tests.", "The mean free path isn't scaled to the converged plasma energy, and its convergence with the mesh for the Fermi surface wasn't checked. With an eighth of the points on the mesh for the Fermi surface, the resistivity comes out within 1%, and the wire's differs by under 1%. The full mesh's density of states is within 3% of the converged one. The phonons' own mesh wasn't refined. The phonons were calculated directly at none of the wavevectors that would double the primitive cell, so an instability there could be missed.", "The remaining notes are on the crystal's structure and ground state.", "The crystal lies 13 meV per atom above another structure of this formula, one built by analogy with a form of Au₃In, in space group Pmmn."]}, "run_times": {"this_property": ["r²SCAN single point (4 atoms, 128 k-points): 6 s on 4 vCPUs (Intel Xeon).", "r²SCAN relaxation, 2 runs (4 atoms): 7 s (500 k-points, 4 steps) and 14 s (2,916 k-points, 5 steps) on 4 vCPUs (Intel Xeon).", "r²SCAN DFPT electron–phonon coupling with its ground state, Boltzmann resistivity and Eliashberg equations (4 atoms, 9×9×9 k-mesh, 3×3×3 q-mesh, 24×24×24 fine k- and q-mesh): 3.0 min on 16 vCPUs (Intel Xeon).", "Together these used 50 vCPU-minutes."]}}